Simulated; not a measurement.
{"title": "A matched pair for the selective deposition of W: W(CO)₆, with SiMe₃(NMe₂) as the inhibitor, on TiN(100) and on SiO₂", "precursor": "W(CO)₆ [hexacarbonyltungsten]", "inhibitor": "SiMe₃(NMe₂) [(dimethylamino)trimethylsilane]", "co-reactant": "H₂ [hydrogen]", "series": ["Selective deposition: each precursor, after SiMe₃(NMe₂) [(dimethylamino)trimethylsilane], on two surfaces. The first is bare TiN(100), and the second is amorphous SiO₂ with 4.1 OH per nm²"], "method": "Plane-wave PAW DFT, on periodic slabs. Learned potentials quenched any glass and proposed the poses and paths, and r²SCAN+rVV10 refined the lowest, so it gives the structures, bond lengths and charges. The other functionals' energies are single points on those structures, with hybrids only where the slab has a gap. A lower pose or path may exist, and only a few sorts of first reaction were searched. On a layer those were up to three sorts at what is left of the surface, and one attack on the inhibitor.", "known_errors": "Such calculations failed our test of whether they predict a measured selectivity. A kinetic rule, which we fixed beforehand, turned their energies into a call of growth on one surface, on the other, or with no selectivity. It was right for 22 of 50 published cases (44%), where always saying “no selectivity” is right for 25. Of the 25 selective cases it got 6 and had 3 backwards, and it called 9 of the other 25 selective. Where all the functionals agreed it was right for 19 of 38. On 24 further cases it got 11, as does that same guess. This tests the slabs, the energies and that rule together, and says nothing of any one energy's accuracy. The simpler comparisons of rates that are given here weren't tested themselves, and neither they nor the methods' agreement should be read as a forecast of whether or where a film grows. Each surface is one small, ideal patch, which is taken to stay as it is. A rate is that of the most reactive site that was found, however scarce, so a face with few such sites can seem as reactive as one with many. Steps, grain boundaries, dirt, later reactions, the precursor's decomposition in the gas and the growth of nuclei are left out, so a ratio of first steps' rates isn't a film's selectivity. This method's transition states missed our check against measurements: r²SCAN+rVV10 put 18 of 19, mostly of small molecules on silicon and metals, lower against the gas than experiments do, and was off by 0.38 eV on average (76% of their mean size, or 3.7 decades in a rate at 250 °C), and rev-vdW-DF2 by 0.30 eV (59%). A second check judged r²SCAN+rVV10's mean errors by pass marks that we fixed beforehand. Its measurements are mostly of small molecules, and its desorptions mostly of weakly bound ones, near 200 K. The 55 free-energy barriers to desorption from metals were 22% off, mostly too high, which passes, but is no better than guessing one value for all (rev-vdW-DF2 was 30% off, mostly too low, and misses). Without Au and Ag r²SCAN+rVV10's error is 32%, which would miss. The 31 on bare oxides and graphite were 18% off, which passes (rev-vdW-DF2 was 29% off, and misses). The 20 prefactors of desorption were 1.5 decades off, mostly too high, which only just passes, but is no better than guessing one value for all. The 16 free-energy barriers to a first reaction on metals were 26% off, mostly too low, which misses (rev-vdW-DF2 was 26% off, mostly too low, and misses). The 14 free-energy barriers to a layer's decomposition on metals were 51% off, mostly too high, which misses, and is no better than guessing one value for all (rev-vdW-DF2 was 50% off, and misses). The worst was four times too high, in a perfect layer that left its fragments no free site, and 3 more layers gave no value. The 10 chances that a precursor reacts at a collision were 4.2 decades off, too high in 8, which misses, and is no better than guessing one value for all (rev-vdW-DF2 was 4.0 decades off, too high in 8, and misses). About half of those references are our estimates from the dose that saturates a face, whereas the calculation is for its best site. The 12 chances that H₂ or CH₄ reacts at a collision with a metal were 1.6 decades off, too high in 12, which passes (rev-vdW-DF2 was 1.0 decades off, too high in 10, and passes). The 43 full layers' densities were 27% off, which misses. On metals the outcome was right for 42 of 43 molecules that react on heating, and 18 of 27 that leave whole, which misses. Another 5 of its slowest cases hadn't ended. No rate was checked for a precursor of Mo, Ru or Hf, on a native oxide, or for any precursor on a layer. The SiO₂ slab isn't in its lowest form. The values here count from the slab as it was prepared, unless they say otherwise.", "definitions": "Energies are electronic ones, in eV, with no zero-point term. A binding energy, a top and a reaction energy count from the surface and the molecule apart, and are negative where they lie lower. A reaction's top is its highest saddle, or what stands in for one, and its products may lie higher still. Its barrier is that top above the whole molecule's bound state, as it's given. No barrier was searched between that state and the gas or a path's start, so the desorption barrier is taken as the binding's size. A reaction's values are those of the site where its path was followed, and its product may lie lower at another. A table of the fastest reaction's rates takes each method's own fastest at each temperature. But on a layer each reaction's way in from the gas was followed too, and gives the top where it's the harder step. A layer's loss counts from the intact layer, with any co-reactant apart. It's that of one of the better-held molecules, so a weaker one may go sooner, and the last ones later. A method that has no value for it is given r²SCAN+rVV10's in the fates. Those and the uptakes are a freshly dosed layer's, before any co-reactant. A star marks what is bound to the surface, and ·H a molecule or ligand that has taken up a hydrogen.", "rates": {"about": "Rates are by transition-state theory, from each named method's energies on r²SCAN+rVV10's structures, with a value for each temperature. The spread is the range of the methods' logarithms. rev-vdW-DF2 and optB88-vdW are close kin, so their agreement shows little. Gases are ideal, with their translation, rigid rotation, symmetry number and spin. Calculated vibrations are r²SCAN+rVV10's harmonic ones, of the whole molecule and of the surface's light atoms that it engages. A small imaginary one counts as real, and any under 50 cm⁻¹ is raised to that. Estimated vibrations come from a rule of ours, which turns a gas's rigid motions into soft vibrations and is fitted to calculated ones, so their prefactors are only typical ones. On 919 calculated states, most of them outside that fit, it misses the free energy's thermal part by 12% on average (about 13-fold in a rate at 280 °C), and by far more with bulky ligands, so it's shifted to match a like calculated state where there is one. For a bulky precursor that is bonded or reacting on an insulator's layer, that shift instead comes from fits of ours to how tightly its structure is held, made on about 4,000 calculated states. With each face left out in turn, they miss those states' thermal part by 5% on average (about threefold in a rate at 250 °C). They're less sure in the most crowded states, and at a top that is no saddle. Every site is taken to cover 0.2 nm², to match the calculated one, to ignore its neighbours and to trap each molecule that strikes it while it's empty. Desorption follows from that by detailed balance. “At once” marks a constant over kT/h, about 10¹³ s⁻¹, where this theory fails and no spread is given. A reaction's rate is how fast an unreacted site is converted for good, if that were its only reaction. A product can fall back until its by-product leaves, or until a further step uses it up, which is assumed to take a second. Only the time that a site spends unreacted is counted, so a rate can exceed that step's. A layer's group that leaves as a molecule counts as lost only once it's in the gas. An H atom that splits off an arriving molecule on a metal is assumed not to return. The rate includes the wait for a molecule, so it can't exceed the collisions, and methods that all reach that limit may still differ on the barrier. Tunnelling, other conformers and a weakly bound molecule's free gliding are left out, so the spread isn't the whole error. These are single steps on an ideal face, and not rates of growth.", "celsius": [150, 250, 350], "pressures_Pa": {"precursor": 10, "inhibitor": 100, "co-reactant": 100}}, "surfaces": {"TiN(100)": {"is": "bare TiN(100)", "work_function_eV": {"r²SCAN+rVV10": 2.79}}, "SiO₂": {"is": "amorphous SiO₂ with 4.1 OH per nm²", "note": "This is one patch of 1.5 nm² of one glass, whose sites differ from each other and from other patches'. It has strained small rings, and hollows about 5 Å deep.", "slab's_band_edges_from_the_vacuum_eV": {"r²SCAN+rVV10": {"highest_filled": -8.15, "lowest_empty": -1.93}, "HSE06-D3(BJ)": {"highest_filled": -9.09, "lowest_empty": -1.75}}}}, "precursor_on_the_clean_surfaces": {"TiN(100)": {"cell": "1.16 nm², 104 atoms before the gas, 3×3 k-points and 540 eV", "whole_molecule": {"held_by": "2 bonds between its C and the face's Ti and 4 bonds between its O and the face's Ti", "shortest_distances_Å": {"its C to the face's Ti": 2.12, "its O to the face's Ti": 2.1}, "its_most_stretched_bond": "W–C, by 9%", "bader_charge_of_the_bound_molecule_e": -1.32, "binding_energy_eV": {"r²SCAN+rVV10": -1.7, "rev-vdW-DF2": -1.13, "optB88-vdW": -1.37, "spread": "0.57 eV (34%)"}, "vibrations": "calculated", "desorption": {"log10_prefactor_per_second_at_250_C": 19.4, "log10_rate_constant_per_second": {"r²SCAN+rVV10": [-0.4, 3.4, 6.0], "rev-vdW-DF2": [6.4, 8.9, 10.6], "optB88-vdW": [3.6, 6.7, 8.7], "spread": [6.8, 5.5, 4.6]}}}, "fastest_reaction_by_r²SCAN+rVV10_at_250_C": {"equation": "W(CO)₆ → W(CO)₅* + CO*", "doubts": ["Some of these results are doubtful; see the notes after them."], "sort": "scission of its W–CO bond", "lengths_at_its_top_Å": {"W–C, parting": 2.5}, "bader_charge_of_the_gas's_atoms_at_its_end_e": -1.61, "barrier_eV": {"r²SCAN+rVV10": 0.56, "rev-vdW-DF2": 0.53, "optB88-vdW": 0.51, "spread": "0.05 eV (9%)"}, "top_eV": {"r²SCAN+rVV10": -1.14, "rev-vdW-DF2": -0.61, "optB88-vdW": -0.86, "spread": "0.53 eV (46%)"}, "reaction_energy_eV": {"r²SCAN+rVV10": -2.57, "rev-vdW-DF2": -1.87, "optB88-vdW": -2.18, "spread": "0.70 eV (27%)"}, "vibrations": "calculated", "log10_prefactor_per_second_at_250_C": 13.7, "notes_on_the_results": {"doubts": ["Its reaction energy is that of a lower form of the product, to which no way was calculated."]}}, "log10_rate_of_the_fastest_reaction_per_site_per_second": {"r²SCAN+rVV10": [4.1, 4.1, 4.0], "rev-vdW-DF2": [4.1, 2.2, -0.7], "optB88-vdW": [4.1, 4.0, 1.8], "spread": [0.0, 1.9, 4.7]}}, "SiO₂": {"cell": "1.45 nm², 101 atoms before the gas, 1×1 k-points and 540 eV", "whole_molecule": {"held_by": "2 hydrogen bonds between its O and the face's H", "shortest_distances_Å": {"its O to the face's H": 1.9}, "bader_charge_of_the_bound_molecule_e": 0.0, "binding_energy_eV": {"r²SCAN+rVV10": -0.77, "rev-vdW-DF2": -0.64, "optB88-vdW": -0.96, "HSE06-D3(BJ)": -0.91, "ωB97M-V": -0.79, "spread": "0.32 eV (42%)"}, "vibrations": "calculated", "desorption": {"log10_prefactor_per_second_at_250_C": 17.7, "log10_rate_constant_per_second": {"r²SCAN+rVV10": [9.9, 11.4, 12.4], "rev-vdW-DF2": [11.3, 12.5, "at once"], "optB88-vdW": [7.5, 9.5, 10.8], "HSE06-D3(BJ)": [8.1, 9.9, 11.2], "ωB97M-V": [9.5, 11.1, 12.1], "spread": [3.8, 3.0, null]}}}, "fastest_reaction_by_r²SCAN+rVV10_at_250_C": {"equation": "W(CO)₆ → W(CO)₅* + CO", "sort": "loss of its CO to the gas", "lengths_at_its_top_Å": {"W–C, parting": 2.97, "W–O, forming": 2.84}, "barrier_eV": {"r²SCAN+rVV10": 1.35, "rev-vdW-DF2": 1.36, "optB88-vdW": 1.29, "HSE06-D3(BJ)": 1.36, "ωB97M-V": 1.2, "spread": "0.16 eV (12%)"}, "top_eV": {"r²SCAN+rVV10": 0.58, "rev-vdW-DF2": 0.71, "optB88-vdW": 0.33, "HSE06-D3(BJ)": 0.44, "ωB97M-V": 0.41, "spread": "0.38 eV (66%)"}, "reaction_energy_with_the_by_product_in_the_gas_eV": {"r²SCAN+rVV10": 0.41, "rev-vdW-DF2": 0.54, "optB88-vdW": 0.19, "HSE06-D3(BJ)": 0.28, "ωB97M-V": 0.17, "spread": "0.37 eV (90%)"}, "desorption_barrier_of_the_by_product_eV": {"r²SCAN+rVV10": 0.11, "rev-vdW-DF2": 0.09, "optB88-vdW": 0.13, "HSE06-D3(BJ)": 0.12, "ωB97M-V": 0.11, "spread": "0.04 eV (36%)"}, "vibrations": "calculated", "log10_prefactor_per_second_at_250_C": 13.2}, "log10_rate_of_the_fastest_reaction_per_site_per_second": {"r²SCAN+rVV10": [-8.3, -6.9, -5.8], "rev-vdW-DF2": [-9.9, -8.1, -6.9], "optB88-vdW": [-5.3, -4.4, -3.8], "HSE06-D3(BJ)": [-6.7, -5.5, -4.7], "ωB97M-V": [-6.3, -5.2, -4.4], "spread": [4.6, 3.7, 3.1]}}}, "inhibitor_on_the_clean_surfaces": {"TiN(100)": {"cell": "1.16 nm², 104 atoms before the gas, 3×3 k-points and 510 eV", "whole_molecule": {"held_by": "1 bond between its N and the face's Ti", "shortest_distances_Å": {"its N to the face's Ti": 2.53}, "its_most_stretched_bond": "Si–N, by 3%", "bader_charge_of_the_bound_molecule_e": -0.07, "binding_energy_eV": {"r²SCAN+rVV10": -1.21, "rev-vdW-DF2": -0.98, "optB88-vdW": -1.16, "spread": "0.23 eV (19%)"}, "vibrations": "calculated", "desorption": {"log10_prefactor_per_second_at_250_C": 19.3, "log10_rate_constant_per_second": {"r²SCAN+rVV10": [6.1, 8.7, 10.4], "rev-vdW-DF2": [8.9, 10.9, 12.2], "optB88-vdW": [6.8, 9.2, 10.8], "spread": [2.8, 2.2, 1.8]}}}, "fastest_reaction_by_r²SCAN+rVV10_at_250_C": {"equation": "SiMe₃(NMe₂) → C₅H₁₄NSi* + H*, by C–H scission, on the face's metal atoms", "doubts": ["Some of these results are doubtful; see the notes after them."], "sort": "scission of one of its C–H bonds on the face's metal atoms", "lengths_at_its_top_Å": {"C–H, parting": 1.67}, "bader_charge_of_the_gas's_atoms_at_its_end_e": -1.1, "barrier_eV": {"r²SCAN+rVV10": 1.55, "rev-vdW-DF2": 1.55, "optB88-vdW": 1.56, "spread": "0.01 eV (1%)"}, "top_eV": {"r²SCAN+rVV10": 0.33, "rev-vdW-DF2": 0.57, "optB88-vdW": 0.41, "spread": "0.24 eV (73%)"}, "vibrations": "calculated", "log10_prefactor_per_second_at_250_C": 12.3, "notes_on_the_results": {"doubts": ["By r²SCAN+rVV10 at 250 °C its H could return within a second, so its rate holds only if that H is carried off."]}}, "log10_rate_of_the_fastest_reaction_per_site_per_second": {"r²SCAN+rVV10": [-4.5, -4.0], "rev-vdW-DF2": [-7.8, -6.7, -5.9], "optB88-vdW": [-5.9, -4.6]}, "other_reactions": [{"equation": "SiMe₃(NMe₂) → C₅H₁₄NSi* + H*, by C–H scission, with the H going to the face's N", "r²SCAN+rVV10": {"top_eV": -0.11}, "notes_on_the_results": {"doubts": ["At 250 °C its product mostly falls back."]}}, {"equation": "SiMe₃(NMe₂) → SiMe₃* + NMe₂*", "r²SCAN+rVV10": {"top_eV": 0.04}, "notes_on_the_results": {"doubts": ["At 250 °C its product mostly falls back."]}}]}, "SiO₂": {"cell": "1.45 nm², 101 atoms before the gas, 1×1 k-points and 540 eV", "whole_molecule": {"held_by": "1 hydrogen bond between its N and the face's H", "shortest_distances_Å": {"its N to the face's H": 1.61}, "its_most_stretched_bond": "Si–N, by 3%", "bader_charge_of_the_bound_molecule_e": 0.12, "binding_energy_eV": {"r²SCAN+rVV10": -1.08, "rev-vdW-DF2": -1.06, "optB88-vdW": -1.3, "HSE06-D3(BJ)": -1.18, "ωB97M-V": -1.06, "spread": "0.24 eV (22%)"}, "vibrations": "calculated", "desorption": {"log10_prefactor_per_second_at_250_C": 18.4, "log10_rate_constant_per_second": {"r²SCAN+rVV10": [6.5, 8.8, 10.3], "rev-vdW-DF2": [6.8, 9.0, 10.5], "optB88-vdW": [4.0, 6.7, 8.6], "HSE06-D3(BJ)": [5.4, 7.9, 9.6], "ωB97M-V": [6.9, 9.1, 10.6], "spread": [2.9, 2.4, 2.0]}}}, "fastest_reaction_by_r²SCAN+rVV10_at_250_C": {"equation": "O–H* + SiMe₃(NMe₂) → O–SiMe₃* + HNMe₂", "doubts": ["Some of these results are doubtful; see the notes after them."], "sort": "exchange of its NMe₂ with the face's O–H", "lengths_at_its_top_Å": {"O–H, parting": 2.16, "H–N, forming": 1.02, "Si–O, forming": 1.93}, "barrier_eV": {"r²SCAN+rVV10": 0.45, "rev-vdW-DF2": 0.48, "optB88-vdW": 0.43, "HSE06-D3(BJ)": 0.54, "ωB97M-V": 0.38, "spread": "0.16 eV (36%)"}, "top_eV": {"r²SCAN+rVV10": -0.64, "rev-vdW-DF2": -0.59, "optB88-vdW": -0.87, "HSE06-D3(BJ)": -0.64, "ωB97M-V": -0.68, "spread": "0.28 eV (44%)"}, "reaction_energy_with_the_by_product_in_the_gas_eV": {"r²SCAN+rVV10": -0.99, "rev-vdW-DF2": -0.92, "optB88-vdW": -1.02, "HSE06-D3(BJ)": -1.01, "ωB97M-V": -1.0, "spread": "0.10 eV (10%)"}, "desorption_barrier_of_the_by_product_eV": {"r²SCAN+rVV10": 0.51, "rev-vdW-DF2": 0.47, "optB88-vdW": 0.66, "HSE06-D3(BJ)": 0.54, "ωB97M-V": 0.54, "spread": "0.19 eV (37%)"}, "vibrations": "calculated", "log10_prefactor_per_second_at_250_C": 12.1, "notes_on_the_results": {"doubts": ["An approximate top stands in for its transition state, so its rate is rough.", "Its top is a saddle that a separate search of ours found, and wasn't converged again here."]}}, "log10_rate_of_the_fastest_reaction_per_site_per_second": {"r²SCAN+rVV10": [4.4, 3.3, 2.6], "rev-vdW-DF2": [3.8, 2.8, 2.2], "optB88-vdW": [5.2, 5.1, 4.4], "HSE06-D3(BJ)": [4.1, 3.3, 2.6], "ωB97M-V": [4.8, 3.7, 2.9], "spread": [1.4, 2.3, 2.2]}}}, "inhibitor_layers": {"TiN(100)": {"form": "a layer of SiC₅H₁₄N from SiMe₃(NMe₂), held by C–Ti and N–Ti bonds (SiMe₃(NMe₂) → SiC₅H₁₄N* + ½ H₂)", "doubts": ["Some of these results are doubtful; see the notes after them."], "molecules_in_the_cell": 4, "molecules_per_nm2": 2.2, "height_Å": 5.5, "bonds_to_the_face": {"C–Ti": {"for_each_molecule": 1.0, "mean_Å": 2.22}, "N–Ti": {"for_each_molecule": 1.0, "mean_Å": 2.41}}, "share_of_the_face_hidden_from_above": 0.92, "widest_opening_from_above_Å": 1.5, "widest_opening_with_one_missing_Å": 5.3, "energy_of_adding_the_first_eV": {"r²SCAN+rVV10": -0.99, "rev-vdW-DF2": -0.67, "optB88-vdW": -0.88, "spread": "0.32 eV (32%)"}, "notes_on_the_results": {"doubts": ["By r²SCAN+rVV10 this form wouldn't be taken up in 100 s at 100 Pa and then stay for a second, between 100 and 300 °C, so the layer may not form.", "The program warned of the cell with 1 molecule (density in vacuum).", "The program warned of the cell with 2 molecules (density in vacuum).", "The program warned of the cell with 3 molecules (density in vacuum).", "The program warned of the cell with 4 molecules (density in vacuum).", "The program warned of the cell with 5 molecules (density in vacuum).", "The program warned of the layer with a hole (density in vacuum)."]}}, "SiO₂": {"form": "a layer of SiC₃H₉ from SiMe₃(NMe₂), held by Si–O bonds, in place of some of the face's H (SiMe₃(NMe₂) + H* → SiC₃H₉* + C₂H₇N)", "molecules_in_the_cell": 4, "molecules_per_nm2": 2.8, "height_Å": 3.1, "bonds_to_the_face": {"Si–O": {"for_each_molecule": 1.0, "mean_Å": 1.67}}, "share_of_the_face_hidden_from_above": 0.79, "widest_opening_from_above_Å": 3.2, "widest_opening_with_one_missing_Å": 5.1, "face's_protons_left_in_the_cell": {"O–H": 2}, "energy_of_adding_the_first_eV": {"r²SCAN+rVV10": -1.06, "rev-vdW-DF2": -0.97, "optB88-vdW": -1.11, "HSE06-D3(BJ)": -1.12, "ωB97M-V": -1.06, "spread": "0.15 eV (14%)"}, "loss_by_heat": {"equation": "C₃H₉OSi* + H* → C₃H₁₀OSi", "doubts": ["Some of these results are doubtful; see the notes after them."], "top_eV": {"r²SCAN+rVV10": 1.49, "rev-vdW-DF2": 1.39, "optB88-vdW": 1.46, "HSE06-D3(BJ)": 1.59, "ωB97M-V": 1.52, "spread": "0.20 eV (13%)"}, "reaction_energy_with_the_by_product_in_the_gas_eV": {"r²SCAN+rVV10": 2.16, "rev-vdW-DF2": 1.95, "optB88-vdW": 2.21, "HSE06-D3(BJ)": 2.31, "ωB97M-V": 2.17, "spread": "0.36 eV (17%)"}, "vibrations": "calculated and estimated", "log10_rate_per_molecule_per_second": {"r²SCAN+rVV10": [-5.6, -1.4, 1.1], "rev-vdW-DF2": [-3.7, -0.4, 1.9], "optB88-vdW": [-6.0, -1.5, 1.2], "HSE06-D3(BJ)": [-7.2, -2.5, 0.2], "ωB97M-V": [-5.7, -1.7, 0.8], "spread": [3.5, 2.1, 1.7]}, "notes_on_the_results": {"doubts": ["Its top has no imaginary vibration among the atoms that were moved, so it's very flat, or needs more of the face to move.", "A path with a saddle 0.28 eV lower was passed over, for its poorer product or its other stages.", "The step C₃H₉OSi* + H* → C₃H₁₀OSi uses up a cell's 2 remaining acidic H, so by itself it can take at most 2 of its 4 molecules, and only thins the layer.", "The layer is crowded, in that its weakest molecule gains 0.4 eV less than a lone one in r²SCAN+rVV10. Any one molecule's loss can relieve that, so a fast loss may only thin the layer."]}}, "loss_by_H₂": {"equation": "C₃H₉Si* + H₂ → C₃H₁₀Si + H*", "doubts": ["Some of these results are doubtful; see the notes after them."], "top_eV": {"r²SCAN+rVV10": 2.46, "rev-vdW-DF2": 2.38, "optB88-vdW": 2.44, "HSE06-D3(BJ)": 2.45, "ωB97M-V": 2.59, "spread": "0.21 eV (9%)"}, "reaction_energy_with_the_by_product_in_the_gas_eV": {"rev-vdW-DF2": 1.13, "optB88-vdW": 1.4, "HSE06-D3(BJ)": 1.21, "ωB97M-V": 1.29}, "vibrations": "calculated", "log10_rate_per_molecule_per_second": {"rev-vdW-DF2": [-24.9, -19.4, -15.7], "optB88-vdW": [-25.6, -20.0, -16.1], "HSE06-D3(BJ)": [-25.7, -16.2], "ωB97M-V": [-27.4, -21.4, -17.4]}, "notes_on_the_results": {"doubts": ["The layer is crowded, in that its weakest molecule gains 0.4 eV less than a lone one in r²SCAN+rVV10. Any one molecule's loss can relieve that, so a fast loss may only thin the layer."]}}}}, "precursor_on_a_full_layer": {"TiN(100)": "It wasn't calculated, since this layer isn't shown to stay at any of these temperatures, by any of the methods.", "SiO₂": {"note": "These take the layer as given, though r²SCAN+rVV10 doesn't show it to stay at 350 °C.", "cell": "1.45 nm², with 149 atoms in the slab and its layer, 1×1 k-points and a cutoff of 540 eV", "not_searched": ["No attack on the inhibitor was searched, since none of the usual sorts suits it and this precursor."], "whole_molecule": {"held_by": "no bond or hydrogen bond, going by distances", "shortest_distances_Å": {"its O to an inhibitor's H": 2.57}, "height_of_its_W_above_the_undisturbed_layer's_highest_heavy_atom_Å": 1.8, "bader_charge_of_the_bound_molecule_e": -0.03, "binding_energy_eV": {"r²SCAN+rVV10": -0.55, "rev-vdW-DF2": -0.47, "optB88-vdW": -0.74, "HSE06-D3(BJ)": -0.64, "ωB97M-V": -0.61, "spread": "0.27 eV (49%)"}, "vibrations": "estimated", "desorption": {"log10_prefactor_per_second_at_250_C": 16.5, "log10_rate_constant_per_second": {"r²SCAN+rVV10": [11.3, 12.3, 13.0], "rev-vdW-DF2": [12.3, "at once", "at once"], "optB88-vdW": [9.1, 10.5, 11.5], "HSE06-D3(BJ)": [10.2, 11.5, 12.3], "ωB97M-V": [10.6, 11.8, 12.5], "spread": [3.2, null, null]}}}, "fastest_reaction_by_r²SCAN+rVV10_at_250_C": {"equation": "W(CO)₆ → W(CO)₅* + CO", "doubts": ["Some of these results are doubtful; see the notes after them."], "sort": "loss of its CO to the gas", "lengths_at_its_top_Å": {"W–C, parting": 3.86, "W–O, forming": 3.73}, "barrier_eV": {"r²SCAN+rVV10": 2.2, "rev-vdW-DF2": 2.32, "optB88-vdW": 2.11, "HSE06-D3(BJ)": 2.24, "ωB97M-V": 1.92, "spread": "0.40 eV (18%)"}, "top_eV": {"r²SCAN+rVV10": 1.65, "rev-vdW-DF2": 1.86, "optB88-vdW": 1.38, "HSE06-D3(BJ)": 1.6, "ωB97M-V": 1.31, "spread": "0.55 eV (33%)"}, "reaction_energy_with_the_by_product_in_the_gas_eV": {"r²SCAN+rVV10": 1.31, "rev-vdW-DF2": 1.58, "optB88-vdW": 1.14, "HSE06-D3(BJ)": 1.33, "ωB97M-V": 0.96, "spread": "0.62 eV (47%)"}, "desorption_barrier_of_the_by_product_eV": "The products lie under 0.1 eV higher apart than where the path ended, which may be a strained state.", "vibrations": "estimated", "log10_prefactor_per_second_at_250_C": 11.9, "notes_on_the_results": {"doubts": ["Its saddle wasn't followed down to the reactants and the products."]}}, "log10_rate_of_the_fastest_reaction_per_site_per_second": {"r²SCAN+rVV10": [-21.2, -17.3, -14.6], "rev-vdW-DF2": [-23.6, -19.3, -16.3], "optB88-vdW": [-18.0, -14.7, -12.4], "HSE06-D3(BJ)": [-20.6, -16.8, -14.2], "ωB97M-V": [-17.2, -14.1, -11.9], "spread": [6.4, 5.2, 4.4]}}}, "precursor_on_a_layer_with_one_molecule_missing": {"TiN(100)": "It wasn't calculated, since this layer isn't shown to stay at any of these temperatures, by any of the methods.", "SiO₂": {"note": "These take the layer as given, though r²SCAN+rVV10 doesn't show it to stay at 350 °C.", "cell": "1.45 nm², with 137 atoms in the slab and its layer, 1×1 k-points and a cutoff of 540 eV", "not_searched": ["No attack on the inhibitor was searched, since none of the usual sorts suits it and this precursor."], "whole_molecule": {"held_by": "no bond or hydrogen bond, going by distances", "shortest_distances_Å": {"its C to an inhibitor's H": 2.67}, "height_of_its_W_above_the_undisturbed_layer's_highest_heavy_atom_Å": 1.0, "bader_charge_of_the_bound_molecule_e": -0.03, "binding_energy_eV": {"r²SCAN+rVV10": -0.61, "rev-vdW-DF2": -0.51, "optB88-vdW": -0.8, "HSE06-D3(BJ)": -0.71, "ωB97M-V": -0.67, "spread": "0.29 eV (48%)"}, "vibrations": "estimated", "desorption": {"log10_prefactor_per_second_at_250_C": 16.5, "log10_rate_constant_per_second": {"r²SCAN+rVV10": [10.6, 11.7, 12.5], "rev-vdW-DF2": [11.8, 12.8, "at once"], "optB88-vdW": [8.3, 9.9, 10.9], "HSE06-D3(BJ)": [9.4, 10.8, 11.7], "ωB97M-V": [9.9, 11.2, 12.0], "spread": [3.5, 2.9, null]}}}, "fastest_reaction_by_r²SCAN+rVV10_at_250_C": {"equation": "W(CO)₆ → W(CO)₅* + CO", "sort": "loss of its CO to the gas", "lengths_at_its_top_Å": {"W–C, parting": 3.14, "W–O, forming": 3.03}, "barrier_eV": {"r²SCAN+rVV10": 1.68, "rev-vdW-DF2": 1.71, "optB88-vdW": 1.61, "HSE06-D3(BJ)": 1.71, "ωB97M-V": 1.56, "spread": "0.15 eV (9%)"}, "top_eV": {"r²SCAN+rVV10": 1.07, "rev-vdW-DF2": 1.2, "optB88-vdW": 0.81, "HSE06-D3(BJ)": 1.0, "ωB97M-V": 0.89, "spread": "0.39 eV (36%)"}, "reaction_energy_with_the_by_product_in_the_gas_eV": {"r²SCAN+rVV10": 0.88, "rev-vdW-DF2": 1.02, "optB88-vdW": 0.69, "HSE06-D3(BJ)": 0.8, "ωB97M-V": 0.63, "spread": "0.39 eV (44%)"}, "desorption_barrier_of_the_by_product_eV": {"r²SCAN+rVV10": 0.17, "rev-vdW-DF2": 0.14, "optB88-vdW": 0.22, "HSE06-D3(BJ)": 0.17, "ωB97M-V": 0.18, "spread": "0.08 eV (47%)"}, "vibrations": "estimated", "log10_prefactor_per_second_at_250_C": 12.2}, "log10_rate_of_the_fastest_reaction_per_site_per_second": {"r²SCAN+rVV10": [-14.0, -11.4, -9.7], "rev-vdW-DF2": [-15.6, -12.8, -10.8], "optB88-vdW": [-10.9, -9.0, -7.6], "HSE06-D3(BJ)": [-13.2, -10.8, -9.1], "ωB97M-V": [-11.9, -9.7, -8.2], "spread": [4.7, 3.8, 3.2]}}}, "comparison": {"about": "These are calculated steps on ideal slabs, and no forecast of whether or where a film grows, even where the methods agree. A rule that we built on such steps called 22 of 50 published cases of selective deposition rightly (44%), where always saying “no selectivity” gets 25. What follows comes from the same states as the rates above. The precursor's uptake is how often an empty site gains it for at least a second. Where the bound molecule stays that long, every collision is assumed to count, less any that a calculated saddle before that state turns back. Otherwise it's the collisions times the chance of its likeliest reaction that leaves its central atom there. It has a range where a product can fall back or carry that atom off, or where the whole molecule, if it ignored its neighbours, would fill most sites but leaves within a second, as the further step that uses that state up takes a second or no time. Where r²SCAN+rVV10 has a by-product leave within that second, its calculated exit is the further step, and gives no range. By our own criterion the inhibitor stays where a lone molecule takes the layer's form within 100 s at 100 Pa, and then can't return to the gas within a second. A form that loses an H to a metal, or an acidic one to a bare metallic nitride's N or a metal's adsorbed O (whose hop to the metal is assumed), stays instead unless it's over 0.2 eV uphill in free energy, with that H adsorbed or gone as H₂ at 0.1 Pa, and always where we lack the H's energy. The layer is then taken to be complete, unless heat removes one of its molecules, or takes one over the top of a scission on a metal (other than a β hydrogen's), within a second, which may only thin it, and the precursor then has no rate. Nor has it where a form that wouldn't last crosses such a top, or loses one of two fragments other than H, sooner than it returns to the gas. Otherwise, where no form stays the surface is taken to be clean, though a few molecules may still break there, and where only another form does, whose layer wasn't calculated, the precursor has no rate. A layer is full by our own cut-off on what a further molecule gains, and a missing molecule's site is as it was before the inhibitor came. Further bonds, cross-links and reactions of a molecule's leftover ligands are left out, and only a few sorts of loss were searched. A form that has given off a by-product is assumed not to return, though on a hydroxylated oxide it might, by taking a neighbouring OH's proton.", "the_inhibitor's_fate": {"TiN(100)": {"r²SCAN+rVV10": ["reacts too slowly to stay", "reacts too slowly to stay", "reacts too slowly to stay"], "rev-vdW-DF2": ["reacts too slowly to stay", "reacts too slowly to stay", "reacts too slowly to stay"], "optB88-vdW": ["reacts too slowly to stay", "reacts too slowly to stay", "reacts too slowly to stay"]}, "SiO₂": {"r²SCAN+rVV10": ["stays", "stays", "is thinned by heat"], "rev-vdW-DF2": ["stays", "stays", "is thinned by heat"], "optB88-vdW": ["stays", "stays", "is thinned by heat"], "HSE06-D3(BJ)": ["stays", "stays", "is thinned by heat"], "ωB97M-V": ["stays", "stays", "is thinned by heat"]}}, "log10_of_the_precursor's_uptake_on_TiN(100)_over_that_on_SiO₂": {"without the inhibitor": {"r²SCAN+rVV10": [12.5, 11.0, 9.9], "rev-vdW-DF2": [14.0, "10.3 to 11.7", "6.2 to 9.8"], "optB88-vdW": [9.5, 8.5, "5.6 to 7.8"], "spread": [4.5, 3.2, 4.3]}}, "at_250_C": {"the inhibitor": "By r²SCAN+rVV10, on TiN(100) the inhibitor reacts too slowly to stay, and on SiO₂ it stays. On TiN(100) the inhibitor would react in about 10^4.5 s, so a longer dose or a slightly lower barrier would leave some of it. On SiO₂ the inhibitor's own barrier is rough, as its top is no saddle. On SiO₂ heat removes a better-held molecule of the layer in very roughly 10^1 s (C₃H₉OSi* + H* → C₃H₁₀OSi, +2.2 eV), but that uses up the acidic H, and so only thins it. What that leaves can differ from the calculated gap. On SiO₂ one more molecule would still lower the free energy, by about 0.5 eV. On SiO₂ our full layer is denser than most measured trimethylsilyl layers on silica, so a real one may block far less.", "without the inhibitor": "By r²SCAN+rVV10, on TiN(100) the precursor is taken up by reacting (W(CO)₆ → W(CO)₅* + CO*), at about 10^4 s⁻¹. On SiO₂ the precursor is taken up by reacting (W(CO)₆ → W(CO)₅* + CO), at about 10^-7 s⁻¹. Its calculated uptake is at least tenfold faster on TiN(100) by all 3 methods."}}}